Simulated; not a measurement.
{"series": "Mo(CO)5*, on the clean faces of conductors", "what_changes": "the face", "about": "These values are gathered from the members' own records, and the series may have further members that aren't given here. A pair of members is compared in the methods that have both. The methods disagree on it if two put it in opposite orders, each by more than any stated margin, and it's otherwise too close to tell if one is within that margin. Signs are counted likewise. A percentage is null where the mean size is within the margin. Agreement between methods doesn't show that they're right.", "quantities": [{"quantity": "the energy of Mo(solid) + 5 CH4(g) + 5 H2O(g) → Mo(CO)5* + 15 H2(g), in eV", "methods_and_checks": ["Plane-wave PAW DFT. rev-vdW-DF2 made the structures and vibrations, from starts that learned potentials proposed, and r²SCAN+rVV10, optB88-vdW and RPBE are single points on those structures. optB88-vdW is close kin to rev-vdW-DF2, so their agreement shows little, and RPBE has no dispersion, so it binds large fragments too weakly. A star marks what is adsorbed. Each fragment is alone in its cell on a clean face, where a film that grows is crowded and rough. Energies are electronic, with no zero-point energy unless they say so. Against 9 binding energies of H, O and small molecules on Ru, Rh and Ir, derived from measurements, the mean absolute error was 0.33 eV (29% of the mean size) in rev-vdW-DF2, 0.49 (43%) in r²SCAN+rVV10, 0.33 (29%) in optB88-vdW and 0.29 (25%) in RPBE. In rev-vdW-DF2, all of them were too strong. RPBE's error is mostly that of NH₃ and two alkanes, which it binds too weakly or not at all. In rev-vdW-DF2, 7 differences between them of over 0.2 eV (0.61 on average) were 25% off, and 100% had the right sign. So rev-vdW-DF2 missed our pass mark (0.2 eV and 25%, with differences under 50% off and 85% right in sign). Trends between faces are barely tested. No measured case had a halogen, a precursor or a large ligand, or was on Mo or a compound. In all 26 whole reactions that were checked against tabulated enthalpies (of metal halides, carbonyls and RuO₄), all four methods put the way from the gaseous precursor to the film too far uphill, by a mean 1.6 to 1.9 eV a molecule (47% to 57% of the mean size). Their spread doesn't show this error, and how it's shared among the steps is unknown."], "members": [{"member": "Mo(110)", "rev-vdW-DF2": 4.54, "r²SCAN+rVV10": 5.43, "optB88-vdW": 4.26, "RPBE": 7.18}, {"member": "Mo(111)", "note": "In DFT 1 of its 4 starts didn't stay whole, and the lowest of those became Mo(CO)4* + CO*, so this minimum may be a high and short-lived one, whose energy is no guide to how strongly the face binds it.", "rev-vdW-DF2": 5.22, "r²SCAN+rVV10": 6.05, "optB88-vdW": 4.94, "RPBE": 7.98}, {"member": "Mo(321)", "rev-vdW-DF2": 4.45, "r²SCAN+rVV10": 5.31, "optB88-vdW": 4.28, "RPBE": 7.33}, {"member": "Mo₃Si(110)", "rev-vdW-DF2": 7.76, "r²SCAN+rVV10": 9.13, "optB88-vdW": 7.29, "RPBE": 9.62}, {"member": "Mo₅Si₃(110)", "note": "It has a ligand that touches its Mo only by another atom than the usual C, which is 2.81 Å away.", "rev-vdW-DF2": 7.63, "r²SCAN+rVV10": 8.85, "optB88-vdW": 7.07, "RPBE": 9.21}, {"member": "hexagonal MoSi₂(10-11)", "note": "It moves an atom of the slab by 1.01 Å, so it doesn't simply lie on the face as that was cut.", "rev-vdW-DF2": 7.97, "r²SCAN+rVV10": 9.1, "optB88-vdW": 7.48, "RPBE": 10.48}, {"member": "tetragonal MoSi₂(110)", "note": "It has a pose 0.54 eV lower in rev-vdW-DF2 that counts as broken, though its Mo–C distance is only 2.95 Å, so its energy depends on where a bond is taken to end. In DFT 4 of its 5 starts didn't stay whole, and the lowest of those became Mo(CO)4* + CO*, so this minimum may be a high and short-lived one, whose energy is no guide to how strongly the face binds it.", "rev-vdW-DF2": 7.03, "r²SCAN+rVV10": 8.29, "optB88-vdW": 6.57, "RPBE": 9.16}, {"member": "tetragonal MoSi₂(112)", "rev-vdW-DF2": 8.42, "r²SCAN+rVV10": 9.7, "optB88-vdW": 7.75, "RPBE": 9.77}, {"member": "β-Mo₂N(001)", "rev-vdW-DF2": 5.66, "r²SCAN+rVV10": 6.55, "optB88-vdW": 5.19, "RPBE": 8.17}], "agreement": {"margin": 0.05, "all methods but RPBE": {"on_each_member's_sign": {"agree": 9, "disagree": 0}, "on_each_pair's_order": {"agree": 34, "disagree": 0, "too_close_to_tell": 2}}, "all methods": {"on_each_member's_sign": {"agree": 9, "disagree": 0}, "on_each_pair's_order": {"agree": 32, "disagree": 2, "too_close_to_tell": 2}}, "r²SCAN+rVV10 against rev-vdW-DF2": {"on_each_member's_sign": {"agree": 9, "disagree": 0}, "on_each_pair's_order": {"agree": 35, "disagree": 0, "too_close_to_tell": 1}, "mean_difference": 1.08, "mean_absolute_difference_as_percent_of_the_mean_size": 16.6, "mean_absolute_difference_in_changes_between_members_as_percent_of_their_mean_size": 13.5}, "optB88-vdW against rev-vdW-DF2": {"on_each_member's_sign": {"agree": 9, "disagree": 0}, "on_each_pair's_order": {"agree": 35, "disagree": 0, "too_close_to_tell": 1}, "mean_difference": -0.428, "mean_absolute_difference_as_percent_of_the_mean_size": 6.6, "mean_absolute_difference_in_changes_between_members_as_percent_of_their_mean_size": 9.8}, "RPBE against rev-vdW-DF2": {"on_each_member's_sign": {"agree": 9, "disagree": 0}, "on_each_pair's_order": {"agree": 33, "disagree": 2, "too_close_to_tell": 1}, "mean_difference": 2.25, "mean_absolute_difference_as_percent_of_the_mean_size": 34.5, "mean_absolute_difference_in_changes_between_members_as_percent_of_their_mean_size": 34.9}}}]}